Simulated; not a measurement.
{"formula": "La2Si2O7", "space_group": "P1", "property": "self-trapping of a carrier as a small polaron", "of": {"carrier": "electron"}, "method": {"name": "r²SCAN supercell at one k-point, searched from several distortions in PBEsol, with the carrier's self-interaction avoided by taking its energy from an orbital of the distorted, neutral cell and its forces from a run with a twentieth of it, and corrected for the cell's size", "program": "VASP 6.6.1, with our DFT code for the permittivities, and pydefect 0.10.1 for the correction", "known_error": "In 34 cases in oxides and halides, of which only three were free holes, it agreed with measurement on whether a carrier traps itself."}, "notes": ["The remaining notes are on the crystal's structure and ground state.", "The gap in r²SCAN is typically 20 to 30% too narrow, by our tests."], "caution": "Some of these results are doubtful; see the notes after them.", "values": {"trapping_energy_eV": null}, "structure": {"cell": {"a": 6.768, "b": 6.952, "c": 6.988, "alpha": 63.68, "beta": 88.03, "gamma": 88.82}, "sites": [["La", "1a", 0, 0, 0], ["La", "1a", 0.0624, 0.5271, 0.481], ["La", "1a", 0.3081, 0.003, 0.4921], ["La", "1a", 0.5745, 0.4412, 0.8538], ["Si", "1a", 0.1111, 0.4818, 0.9661], ["Si", "1a", 0.4614, 0.8725, 0.0539], ["Si", "1a", 0.5766, 0.4371, 0.3561], ["Si", "1a", 0.8082, 0.0183, 0.497], ["O", "1a", 0.0267, 0.6077, 0.0987], ["O", "1a", 0.2397, 0.6227, 0.7421], ["O", "1a", 0.2565, 0.2794, 0.0967], ["O", "1a", 0.3138, 0.9631, 0.857], ["O", "1a", 0.3205, 0.8202, 0.2652], ["O", "1a", 0.3667, 0.3552, 0.4779], ["O", "1a", 0.5556, 0.6257, 0.107], ["O", "1a", 0.6385, 0.0407, 0.01], ["O", "1a", 0.6437, 0.8488, 0.6441], ["O", "1a", 0.6755, 0.2317, 0.3233], ["O", "1a", 0.7085, 0.5079, 0.4982], ["O", "1a", 0.9316, 0.3906, 0.874], ["O", "1a", 0.9541, 0.9165, 0.3747], ["O", "1a", 0.9636, 0.1155, 0.6073]], "relaxed_in": "r²SCAN", "starting_structure": "a guess, made by putting other elements into another crystal's structure, and relaxing or resizing it with learned potentials"}, "ground_state": {"method": "r²SCAN", "program": "our DFT code", "energy_above_hull_meV_per_atom": 18, "magnetic_order": "none"}, "notes_on_the_results": {"notes": ["The supercell has 66 atoms, and its images lie 9.6 Å apart. In that cell, at one mean-value k-point, away from Γ, VASP relaxed four starting distortions with PBEsol, and then with r²SCAN the two lowest that stayed localised. In r²SCAN, at that k-point, the undistorted cell's lowest empty orbital is 90% on La and 8% on O, counting only what lies within spheres about the atoms, which would miss much of it if it is s-like. The electron's level is the energy of the lowest empty orbital of the distorted, neutral cell.", "Self-trapping energy: not settled, since the electron is bound by 0.92 eV on La, whose empty 4f levels r²SCAN puts too low, so neither the site nor the energy can be trusted.", "In the lowest state whose relaxation finished in r²SCAN, the electron traps itself and gains 0.92 eV over a free one at the conduction-band bottom, and its level lies 2.11 eV below that edge. These numbers, and the structure below, are only for information and may be wrong.", "100% of its orbital is on one La. The La's 9 bonds to O, of 2.43 to 3.31 Å, change by between −0.10 and +0.19 Å.", "These energies already include pydefect's correction for the cell's small size, mostly for the ions' polarisation beyond it. It lowers the electron's energy by 0.44 eV and deepens its level by 0.88 eV, but those parts depend on the supercell. The correction uses a high-frequency permittivity of 3.4 to 3.5 by axis, and a static permittivity of 11.5 to 14.9 by axis.", "The remaining notes are on the crystal's structure and ground state.", "The crystal lies 18 meV per atom above another structure of this formula, in space group P4_1."]}, "run_times": {"this_property": ["Our DFT code, r²SCAN single point (22 atoms, 36 k-points): 34 s on 4 vCPUs (Intel Xeon).", "Our DFT code, r²SCAN DFPT Γ-point phonons, permittivity and Born charges with their ground state (22 atoms, 36 k-points, further k-points of its own for the field's response): 75 s on 16 vCPUs (AMD EPYC).", "pydefect, finite-size charge corrections, 6 runs: 3 to 5 s each on 4 vCPUs, summing to 21 s."]}}